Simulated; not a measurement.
{"formula": "ScHf2Al6", "space_group": "P6/mmm", "property": "orbital make-up of the electronic states", "method": {"name": "r²SCAN, with Löwdin's projections of the states", "program": "our DFT code", "known_error": "In our tests on 61 crystals, our DFT code and VASP agreed within 0.05 eV on a centre and 1 point on a share nine times in ten, but another choice of orbitals often changes a share by 10 to 60% of itself, and typically moves a centre by 0.1 eV, or by 0.3 for an early metal's d and 0.7 for a metal's p."}, "notes": ["Our DFT code projects the states on free atoms' orbitals, made orthogonal by Löwdin's method, and our own script averages over energy, so counts and shares are approximate.", "A shell's centre is the mean energy of the middle 80% of its filled states, over all its element's atoms, and its marks are the means around their 10% and 90% points. Its count includes its share of the bonds, so a formally empty shell has one too.", "Energies are from the Fermi level, and states are counted down to −17 eV. A shell may have gaps between its marks, so its centre is a mean and needn't be a level. Weight in a distant band can pull a mark far out, and the centre too.", "Densities of states are of both spins, and are converged to about 5%, except beside narrow peaks and in dips. Those at the Fermi level are averaged over about 0.1 eV, so beside a steep edge they take in its tail.", "The rest of the states lies in shells that aren't named, such as most elements' outer s, or in no orbital, as between the atoms. Most metals' empty p shells aren't projected on, so their neighbours' counts and shares take in part of that weight.", "The d shell of Sc is wide enough to take in part of the neighbours' states, so its weight in the filled states and at the Fermi level can be too high.", "These states are calculated without spin–orbit coupling, which would split Hf 5d."], "values": {"filled_shells": {"Sc 3d": {"electrons_per_atom": 2.1, "centre_eV": -2.03, "lower_mark_eV": -5.5, "upper_mark_eV": -0.4}, "Hf 5d": {"electrons_per_atom": 3.3, "centre_eV": -2.62, "lower_mark_eV": -6.2, "upper_mark_eV": -0.6}, "Al 3p": {"electrons_per_atom": 2.3, "centre_eV": -3.8, "lower_mark_eV": -7.6, "upper_mark_eV": -1.3}}, "states_at_the_fermi_level_per_eV_per_atom": 0.33, "mean_states_per_eV_per_atom_in_ranges_from_the_fermi_level": {"−1.5 to 0 eV": 0.35, "−0.3 to 0 eV": 0.31, "0 to 0.3 eV": 0.38, "0 to 1.5 eV": 0.62}, "shares_at_the_fermi_level_percent": {"Hf 5d": 46, "Al 3p": 26, "Sc 3d": 17, "the rest": 11}, "states_at_the_fermi_level_per_eV_per_atom_of_its_element": {"Sc 3d": 0.5, "Hf 5d": 0.68, "Al 3p": 0.13}}, "structure": {"cell": {"a": 7.659, "c": 3.124}, "sites": [["Sc", "1a", 0, 0, 0], ["Hf", "2c", "1/3", "2/3", 0], ["Al", "6k", 0.3336, 0, 0.5]], "relaxed_in": "r²SCAN", "starting_structure": "a calculated one from the Alexandria database"}, "ground_state": {"method": "r²SCAN", "program": "our DFT code", "energy_above_hull_meV_per_atom": 85, "magnetic_order": "none"}, "notes_on_the_results": {"notes": ["Within 1.5 eV of the Fermi level the density of states, per eV and atom and averaged over about 0.1 eV, is highest (0.87) at +1.10 eV. Within 1.5 eV of the Fermi level it is lowest (0.28) at −0.55 eV."]}, "run_times": {"this_property": ["Our DFT code, r²SCAN single point with density of states (9 atoms, 396 k-points, 2,100-point k-mesh for the density of states): 9 s on 16 vCPUs (AMD EPYC)."]}}